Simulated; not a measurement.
{"formula": "NaLi2CoF6", "space_group": "P1", "property": "band gap", "method": {"name": "HSE06, without phonons or spin–orbit coupling", "program": "dft", "known_error": "In our tests on 44 magnetic insulators of 3d metals, HSE06 missed the measured gap, mostly an edge of absorption, by 0.7 eV on average, and was usually too wide."}, "notes": ["Whether the gap is direct is judged in the zone of the magnetic cell, which is twice as large as the crystal's primitive cell and folds its bands.", "Excitations within a partly filled d shell can absorb light far below this gap.", "The remaining notes are on the crystal's structure and ground state.", "r²SCAN+U can choose the wrong magnetic order, or give one to a crystal that really has none.", "With a U, an order of the d orbitals can distort a crystal far more than it really does."], "caution": "The crystal's structure or ground state is in some doubt; see the notes after the results.", "structure": {"cell": {"a": 5.079, "b": 5.154, "c": 5.51, "alpha": 62.84, "beta": 63.99, "gamma": 60.79}, "sites": [["Na", "1a", 0, 0, 0], ["Li", "1a", 0.2177, 0.186, 0.3775], ["Li", "1a", 0.7181, 0.7233, 0.8537], ["Co", "1a", 0.5075, 0.5097, 0.4662], ["F", "1a", 0.1205, 0.7692, 0.6705], ["F", "1a", 0.3178, 0.5557, 0.2151], ["F", "1a", 0.4302, 0.1179, 0.671], ["F", "1a", 0.5633, 0.9, 0.1956], ["F", "1a", 0.7455, 0.4436, 0.681], ["F", "1a", 0.8997, 0.3223, 0.2093]], "relaxed_in": "r²SCAN+U (U = 2.3 eV on Co)", "starting_structure": "a calculated one from the Alexandria database"}, "values": {"band_gap_eV": 4.31, "gap_type": "direct", "least_direct_gap_eV": 4.31, "sizes_of_the_largest_moments_within_atomic_spheres_μB": {"Co": 3.19, "F": 0.13}}, "ground_state": {"method": "r²SCAN+U", "program": "dft", "energy_above_hull_meV_per_atom": 20, "band_gap_eV": 2.7, "magnetic_order": "antiferromagnetic", "kind_of_order_is_decided_in_this_method": false}, "notes_on_the_results": {"notes": ["The remaining notes are on the crystal's structure and ground state.", "The crystal's relaxation began in space group R3 with 10 atoms in the primitive cell, and didn't keep that symmetry.", "The magnetic order is undecided, since the lowest states are too close to rank with confidence."]}, "run_times": {"this_property": ["HSE06 single point (20 atoms, 32 k-points, spin-polarised): 39 s on 16 vCPUs (AMD EPYC)."]}}